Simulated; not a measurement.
{"material": "amorphous SiO₂/largely crystalline HfO₂ with an oxide layer of 75% Zr and 25% Ca", "family": "dipole layers between amorphous silica and largely crystalline hafnia", "design": {"dopant": "Zr", "codopant": "Ca", "share": 25}, "added_cations_1e14_per_cm2": {"Ca": 1.81, "Zr": 5.44}, "method": "Learned potentials made this structure. NEP89 quenched the two films, and PET-MAD relaxed them, and then, with every mass set to 25 u, melted the middle of the stack at 5000 K, held it at 3200 K for 4.5 ps, cooled it to 1400 K in 9 ps and then to 100 K, and relaxed it. r²SCAN at 500 eV (PAW, Γ point, dipole correction) then relaxed it for up to 12 steps, towards 0.12 eV/Å. Atoms tagged 0 stayed where the potentials put them, and those tagged 2 moved as one body. The undoped stacks' and crystalline oxides' values were calculated beforehand in the DFT code, with the same PAW files. A threshold shift is the vacuum step of a blank, which is the same stack with a layer of HfO₂, less this stack's.", "check_against_measurements": "This method missed its check: for six elements, differences between mean shifts were 0.32 V off, where 0.25 was allowed and predicting no change gives 0.44. That supports a large change's direction, and not its size. The other quantities are unchecked. No measured shift was compared for Ca. No measured shift was compared for Zr.", "limits": "There is no silicon channel, gate metal or fixed charge, and the layer was put at the interface by hand. The potentials have no explicit long-range electrostatics. PET-MAD's energies favour large dipoles more than r²SCAN's do, so it probably exaggerates differences between layers. The slab's free faces can set its gap. The melt's height is fixed by an assumed volume for each oxide, which the added thickness mostly repeats.", "note": "This is one small glass. Its step scatters from glass to glass by 0.6 to 1.2 V, depending on the layer, so only the mean of many is a prediction. A state's shares are as the DFT code divides it among the atoms, and another division would give other shares.", "zero_of_the_shifts": "The blank only adds HfO₂ to HfO₂, which should shift nothing, yet its vacuum step lies 0.26 ± 0.05 V from that of the stack with no layer, for an unknown cause. So the zero of these shifts is unsure by about that much, and those from the blank were mostly more negative than the measured ones.", "threshold_shift_of_all_cells_V": {"mean": -0.308, "standard_error": 0.065, "cells": 126, "mean_from_the_stack_with_no_layer": -0.053}, "r2SCAN": {"vacuum_step_hafnia_less_silica_eV": -0.317, "slab_gap_eV": 4.079, "highest_filled_state_shares": {"O": 0.95, "Si": 0.0, "Hf": 0.04, "Zr": 0.01, "Ca": 0.0}, "lowest_empty_state_shares": {"O": 0.4, "Si": 0.01, "Hf": 0.15, "Zr": 0.44, "Ca": 0.0}, "threshold_shift_V": -0.137, "largest_force_left_eV_per_angstrom": 0.746, "dopants": {"Ca": {"effective_coordination_number": 5.82, "oxygen_bond_angstrom": 2.397, "share_of_its_oxygens_on_Si": 0.82, "share_of_its_oxygens_on_Hf": 0.36}, "Zr": {"effective_coordination_number": 5.16, "oxygen_bond_angstrom": 2.078, "share_of_its_oxygens_on_Si": 0.32, "share_of_its_oxygens_on_Hf": 0.64}}, "Si_O_Si_bridges": 43, "oxygens_on_one_Si": 10, "O_O_bonds": 0}, "structure_from_the_learned_potentials": {"cell_angstrom": [10.5, 10.5, 29.0], "elements": "O O Si Si Si O O O Si O O Si O O Si O Si O Si Si O O O O O Si O Si O O O O Si O Si Si O O Si O O O O Si O O O O O O Si O O Si O O O O O O Si O Si O Si Si O O O Si Si O O O O O O O Hf O O Hf O Hf O Hf Hf O Hf O Hf Hf O O Hf O O O Hf O O O O O O Hf O O Hf O O Hf O O Hf O Hf O Hf O Hf Hf Hf O Hf O Hf O O O Hf O O O O O O O O O Hf O O Hf O O Zr O O O O O O Zr O O Ca O O Zr Ca Zr Zr O O Zr", "tags": "1110001110011001101110100001111000000010001001111010111100111110101110002211112111212211122112112221222112211121111121111221221112121211221111121111111111111111111111", "positions_angstrom": [[5.28, 9.272, 10.683], [9.423, 0.529, 10.612], [0.751, 6.128, 11.042], [5.177, 0.056, 6.772], [10.236, 8.836, 7.158], [8.065, 0.122, 8.471], [5.756, 5.062, 13.061], [1.497, 0.161, 10.443], [5.999, 2.46, 11.449], [1.141, 4.42, 7.551], [4.697, 5.555, 5.591], [1.296, 3.253, 11.552], [7.386, 2.781, 12.211], [2.021, 5.082, 5.187], [1.091, 3.98, 5.985], [1.698, 6.686, 12.23], [5.436, 9.062, 12.304], [6.965, 6.523, 6.735], [8.965, 9.901, 9.566], [4.878, 4.709, 9.447], [1.27, 6.292, 9.493], [5.476, 10.496, 8.335], [8.107, 6.65, 9.152], [4.266, 1.364, 6.373], [8.49, 2.088, 6.742], [3.159, 6.142, 5.717], [2.283, 10.496, 5.401], [5.226, 0.169, 9.895], [0.384, 4.548, 11.254], [1.817, 2.677, 10.085], [5.256, 5.934, 10.442], [9.384, 10.019, 6.362], [2.674, 8.983, 5.915], [4.204, 9.258, 6.492], [2.622, 1.268, 6.385], [8.585, 3.684, 6.398], [8.774, 4.814, 7.579], [2.877, 6.382, 7.304], [2.308, 1.232, 9.542], [6.706, 0.15, 6.166], [2.934, 7.616, 5.033], [1.292, 8.655, 6.747], [0.428, 9.729, 12.534], [8.154, 0.487, 6.893], [1.854, 2.555, 5.807], [8.162, 8.825, 10.445], [3.281, 4.692, 9.18], [6.82, 9.533, 13.009], [5.427, 3.446, 10.313], [9.471, 7.399, 6.965], [4.896, 2.321, 14.314], [7.084, 4.106, 5.808], [7.472, 6.553, 11.701], [7.903, 2.443, 13.717], [6.302, 1.094, 10.652], [5.165, 7.479, 12.536], [10.009, 3.853, 5.552], [5.543, 4.683, 7.955], [4.153, 9.807, 12.959], [9.911, 7.016, 11.126], [8.411, 7.243, 10.61], [4.657, 3.773, 14.998], [0.249, 0.41, 11.489], [2.164, 1.002, 7.945], [5.914, 6.187, 11.924], [2.068, 5.464, 8.368], [0.529, 1.89, 12.155], [3.818, 0.98, 10.069], [4.882, 2.248, 12.654], [8.352, 6.4, 7.597], [6.032, 5.204, 6.481], [10.206, 9.215, 8.738], [9.324, 3.346, 22.322], [1.818, 10.206, 21.704], [1.886, 1.703, 20.229], [9.824, 1.742, 20.417], [1.807, 10.091, 14.84], [2.109, 0.088, 18.262], [3.261, 8.607, 22.152], [0.873, 8.628, 19.777], [9.902, 5.038, 20.401], [0.429, 3.875, 16.628], [9.903, 8.69, 23.967], [5.689, 3.65, 20.821], [1.849, 1.612, 23.628], [3.03, 1.57, 21.965], [5.797, 7.839, 16.961], [4.852, 5.653, 21.043], [3.797, 9.53, 14.982], [4.078, 3.388, 22.118], [8.636, 1.427, 22.118], [0.53, 0.079, 19.982], [3.465, 8.213, 20.142], [6.76, 4.762, 22.863], [5.986, 0.03, 20.995], [5.849, 9.006, 18.759], [9.715, 7.04, 22.081], [7.162, 7.753, 23.893], [5.886, 6.626, 22.942], [5.821, 9.3, 15.444], [9.829, 10.181, 21.827], [1.454, 3.562, 21.829], [1.93, 8.658, 23.782], [6.692, 2.0, 21.55], [8.345, 3.837, 14.379], [0.575, 6.933, 23.542], [1.672, 6.822, 21.843], [4.46, 3.659, 19.035], [5.585, 7.275, 19.918], [2.126, 5.046, 20.064], [1.842, 5.037, 23.851], [3.366, 1.767, 18.624], [9.819, 3.592, 18.306], [3.894, 1.185, 14.777], [7.908, 9.79, 18.472], [3.861, 8.771, 16.854], [8.669, 5.25, 22.083], [7.422, 4.35, 20.121], [0.556, 3.339, 19.931], [6.154, 6.428, 15.615], [0.582, 6.675, 19.98], [2.972, 5.183, 22.143], [0.461, 3.395, 23.523], [7.079, 3.962, 17.066], [8.332, 8.55, 22.488], [9.845, 1.43, 23.81], [2.548, 8.451, 18.301], [9.487, 5.4, 16.574], [4.738, 1.488, 17.25], [7.328, 10.343, 22.486], [3.073, 5.076, 18.178], [9.865, 5.22, 23.863], [0.923, 8.592, 16.96], [5.346, 8.398, 21.705], [7.309, 6.866, 21.403], [4.448, 1.303, 20.24], [3.891, 6.773, 23.204], [4.257, 0.031, 22.39], [6.812, 6.527, 18.471], [4.32, 6.678, 18.199], [8.349, 5.175, 18.472], [7.803, 9.263, 20.379], [1.836, 3.203, 18.212], [0.637, 10.28, 23.416], [6.943, 0.994, 19.138], [9.608, 9.408, 15.292], [0.448, 0.056, 16.311], [9.844, 10.414, 18.273], [7.669, 0.568, 16.642], [2.199, 4.828, 16.319], [1.661, 6.594, 18.269], [0.395, 2.036, 15.972], [2.971, 7.744, 14.422], [6.589, 2.01, 17.434], [2.412, 3.53, 12.657], [6.495, 2.107, 14.706], [3.193, 5.378, 13.891], [8.665, 1.071, 13.91], [9.501, 6.906, 18.651], [6.571, 4.656, 15.058], [2.734, 1.104, 12.842], [7.695, 9.992, 14.815], [9.812, 7.464, 16.522], [7.882, 8.409, 16.86], [0.049, 6.998, 14.7], [1.173, 8.17, 13.673]]}, "structure_after_r2SCAN": {"cell_angstrom": [10.5, 10.5, 29.0], "elements": "O O Si Si Si O O O Si O O Si O O Si O Si O Si Si O O O O O Si O Si O O O O Si O Si Si O O Si O O O O Si O O O O O O Si O O Si O O O O O O Si O Si O Si Si O O O Si Si O O O O O O O Hf O O Hf O Hf O Hf Hf O Hf O Hf Hf O O Hf O O O Hf O O O O O O Hf O O Hf O O Hf O O Hf O Hf O Hf O Hf Hf Hf O Hf O Hf O O O Hf O O O O O O O O O Hf O O Hf O O Zr O O O O O O Zr O O Ca O O Zr Ca Zr Zr O O Zr", "tags": "1110001110011001101110100001111000000010001001111010111100111110101110002211112111212211122112112221222112211121111121111221221112121211221111121111111111111111111111", "positions_angstrom": [[5.093, 9.121, 10.611], [9.472, 0.642, 10.497], [0.654, 6.106, 11.034], [5.177, 0.056, 6.772], [10.236, 8.836, 7.158], [8.065, 0.122, 8.471], [6.108, 4.956, 13.025], [1.521, 0.142, 10.532], [6.077, 2.405, 11.321], [1.141, 4.42, 7.551], [4.697, 5.555, 5.591], [1.213, 3.249, 11.528], [7.443, 2.758, 12.116], [2.021, 5.082, 5.187], [1.091, 3.98, 5.985], [1.47, 6.677, 12.299], [5.139, 8.857, 12.242], [6.965, 6.523, 6.735], [8.988, 9.942, 9.554], [4.874, 4.609, 9.42], [1.289, 6.271, 9.522], [5.476, 10.496, 8.335], [8.007, 6.714, 9.12], [4.266, 1.364, 6.373], [8.49, 2.088, 6.742], [3.159, 6.142, 5.717], [2.283, 10.496, 5.401], [5.184, 0.064, 9.903], [0.277, 4.512, 11.191], [1.782, 2.632, 10.09], [5.247, 5.744, 10.497], [9.384, 10.019, 6.362], [2.674, 8.983, 5.915], [4.204, 9.258, 6.492], [2.622, 1.268, 6.385], [8.585, 3.684, 6.398], [8.774, 4.814, 7.579], [2.877, 6.382, 7.304], [2.285, 1.194, 9.546], [6.706, 0.15, 6.166], [2.934, 7.616, 5.033], [1.292, 8.655, 6.747], [0.137, 9.625, 12.43], [8.154, 0.487, 6.893], [1.854, 2.555, 5.807], [8.17, 8.912, 10.453], [3.275, 4.633, 9.147], [6.526, 9.344, 12.912], [5.546, 3.276, 10.076], [9.471, 7.399, 6.965], [4.728, 2.555, 14.072], [7.084, 4.106, 5.808], [7.344, 6.753, 11.671], [7.805, 2.38, 13.668], [6.284, 0.917, 10.717], [4.922, 7.263, 12.521], [10.009, 3.853, 5.552], [5.543, 4.683, 7.955], [3.859, 9.652, 12.829], [9.806, 6.97, 11.032], [8.325, 7.319, 10.57], [4.399, 3.926, 14.831], [0.195, 0.404, 11.5], [2.164, 1.002, 7.945], [5.899, 6.105, 11.943], [2.068, 5.464, 8.368], [0.504, 1.872, 12.181], [3.799, 0.936, 10.09], [4.866, 2.401, 12.432], [8.352, 6.4, 7.597], [6.032, 5.204, 6.481], [10.206, 9.215, 8.738], [8.733, 3.257, 22.036], [1.227, 10.118, 21.417], [1.302, 1.604, 19.942], [9.238, 1.695, 20.081], [1.442, 10.194, 14.746], [1.475, 0.025, 17.941], [2.67, 8.518, 21.866], [0.329, 8.537, 19.486], [9.32, 4.948, 20.105], [-0.347, 3.876, 16.033], [9.312, 8.602, 23.68], [5.106, 3.547, 20.568], [1.258, 1.523, 23.342], [2.439, 1.482, 21.679], [5.249, 7.766, 16.716], [4.261, 5.556, 20.78], [3.425, 9.701, 14.864], [3.487, 3.3, 21.832], [8.044, 1.339, 21.831], [-0.067, -0.013, 19.711], [2.881, 8.089, 19.872], [6.168, 4.674, 22.576], [5.386, -0.069, 20.735], [5.309, 8.926, 18.569], [9.124, 6.952, 21.795], [6.57, 7.665, 23.607], [5.295, 6.538, 22.655], [5.374, 9.246, 15.26], [9.238, 10.093, 21.54], [0.863, 3.474, 21.542], [1.339, 8.57, 23.496], [6.104, 1.919, 21.302], [8.544, 3.607, 14.427], [-0.016, 6.844, 23.256], [1.081, 6.733, 21.557], [3.942, 3.551, 18.72], [4.969, 7.169, 19.644], [1.552, 4.945, 19.766], [1.25, 4.949, 23.565], [2.793, 1.701, 18.365], [9.398, 3.764, 17.876], [3.804, 1.295, 14.411], [7.326, 9.739, 18.232], [3.401, 8.847, 16.697], [8.078, 5.161, 21.797], [6.845, 4.297, 19.923], [0.029, 3.272, 19.581], [5.625, 6.362, 15.418], [0.035, 6.587, 19.689], [2.381, 5.094, 21.856], [-0.13, 3.306, 23.236], [6.583, 3.833, 17.007], [7.74, 8.461, 22.202], [9.254, 1.341, 23.524], [2.019, 8.341, 18.008], [8.418, 5.491, 16.186], [4.11, 1.285, 16.973], [6.737, 10.255, 22.2], [2.45, 4.952, 17.847], [9.274, 5.132, 23.577], [0.497, 8.479, 16.648], [4.754, 8.309, 21.418], [6.71, 6.795, 21.114], [3.869, 1.242, 19.998], [3.3, 6.685, 22.917], [3.666, -0.058, 22.104], [6.257, 6.493, 18.22], [3.733, 6.592, 17.882], [7.768, 5.131, 18.291], [7.311, 9.198, 20.114], [1.38, 3.108, 17.939], [0.046, 10.191, 23.13], [6.339, 0.926, 18.904], [9.253, 9.211, 15.051], [0.033, 0.012, 16.17], [9.278, 10.286, 18.001], [7.087, 0.537, 16.421], [1.508, 4.743, 15.977], [1.12, 6.492, 17.979], [-0.126, 1.965, 15.857], [2.587, 7.838, 14.399], [5.942, 1.918, 17.217], [2.364, 3.576, 12.572], [6.328, 2.428, 14.548], [2.784, 5.451, 13.947], [8.316, 0.91, 13.868], [8.992, 6.83, 18.342], [6.55, 4.722, 15.056], [2.92, 1.14, 12.362], [7.306, 9.816, 14.705], [9.283, 7.422, 16.296], [7.368, 8.398, 16.584], [-0.27, 6.722, 14.634], [0.762, 8.176, 13.767]]}, "run_times": ["melt and quench of 2 cells with the learned potential PET-MAD, 64 runs (166 atoms): 1,982 to 6,646 s each on 4 vCPUs (AMD EPYC, Intel Xeon).", "r²SCAN relaxation, 126 runs (166 atoms): 110 to 870 s each on 16 vCPUs (AMD EPYC, Intel Xeon).", "HSE06 single point, 4 runs (166 atoms): 451 to 991 s each on 16 vCPUs (AMD EPYC, Intel Xeon)."]}